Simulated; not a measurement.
{"material": "amorphous Ge₀.₈Sc₀.₂O₁.₉ on 4H-SiC", "family": "amorphous insulators on GaN and silicon carbide", "design": {"channel": "4H-SiC", "host": "Ge", "guest": "Sc", "share": 0.2, "nitrogen": 0}, "what": "one periodic stack of amorphous Ge₀.₈Sc₀.₂O₁.₉ and 4H-SiC(0001), with two interfaces", "formula": "Sc8C120Ge32H24O88Si120", "method": "Quenched from the melt with the learned potential PET-MAD, and partly relaxed in r²SCAN with the channel's inner planes held. The barriers use this stack's line-up, HSE06 edges for the channel, and dielectric-dependent PBE0 edges for the vibrating glass. The channel is two mirrored halves, whose backs are capped with hydrogen and face each other across a gap.", "check_against_measurements": {"summary": "Barriers for holes were compared with 18 photoemission values from three groups, mostly of simple oxides on GaN. A change of insulator within one group's values was 0.63 eV off, against 1.03 eV for predicting no change, but among the metal oxides alone it was hardly better than predicting no change. Barriers for electrons failed the same check (1.6 eV off, no better than no change), and oxynitrides, the interface's own dipole and the other properties are unchecked.", "properties": {"barrier for holes": {"bar": "missed, with an error in a change of 0.63 eV, where 0.5 was allowed and predicting no change gives 1.03", "least_change_taken_as_resolved": "0.65 eV"}}, "failed": {"barrier for electrons": "an error in a change of 1.63 eV, against a bar of 0.50 and 1.60 for predicting no change"}}, "known_limit": "Against 12 measured cases on GaN and SiC, ten of this method's conduction edges were within about 0.8 eV, as often high as low. MgO's was about 3 eV too low, and that of an oxide of Al and Ti 1.5 eV too high. So a change in the barrier for electrons between insulators was no better than predicting none.", "caveats": ["By our own rule, a cell is partly crystallised if its cations' strongest Bragg peak is over half a perfect crystal's. Glassy ones have 0.15 to 0.4 of it, and some lie between.", "The hybrid's gaps of these glasses can miss those of real films by about 2 eV either way. Silica's is 9.9 eV against a measured 8.9 (Afanas'ev and Stesmans, 2000), and MgO's barriers on GaN are 2.3 eV for holes and 0.1 for electrons, against a measured 1.2 and 2.8 (Supardan and colleagues, 2019)."], "quench_ps": 13.8, "partly_crystallised": false, "strongest_bragg_peak_of_the_cations": 0.206, "barriers_ev": {"electrons": 0.362, "holes": 2.784}, "r2scan_gap_at_one_k_point_ev": 2.561, "largest_force_left_ev_angstrom": 0.101, "structure_from_learned_potential": {"lattice_angstrom": [[9.228, 5.328, 0.0], [-9.228, 5.328, 0.0], [0.0, 0.0, 48.051]], "sites_fractional": [["Si", 0.0037, 0.5042, 0.5727], ["Si", 0.1676, 0.8378, 0.5704], ["Si", 0.0015, 0.0028, 0.5692], ["Si", 0.1701, 0.3373, 0.5701], ["Si", 0.3386, 0.669, 0.5708], ["Si", 0.335, 0.1703, 0.5687], ["Si", 0.4986, 0.5034, 0.5696], ["Si", 0.6721, 0.8414, 0.5721], ["Si", 0.5027, 0.0114, 0.5707], ["Si", 0.6701, 0.3346, 0.5679], ["Si", 0.8288, 0.6628, 0.5712], ["Si", 0.831, 0.1677, 0.5704], ["C", 0.1696, 0.6704, 0.5588], ["C", 0.3333, 0.0032, 0.5567], ["C", 0.1686, 0.1695, 0.5568], ["C", 0.3336, 0.5027, 0.5559], ["C", 0.5036, 0.8406, 0.559], ["C", 0.5013, 0.3361, 0.5568], ["C", 0.667, 0.6714, 0.5581], ["C", 0.8359, 0.0037, 0.5572], ["C", 0.6687, 0.1688, 0.5556], ["C", 0.8378, 0.5025, 0.5574], ["C", 0.9976, 0.8323, 0.5577], ["C", 0.0006, 0.336, 0.5588], ["Si", 0.1669, 0.667, 0.5187], ["Si", 0.3333, 0.0003, 0.5177], ["Si", 0.1671, 0.1673, 0.5176], ["Si", 0.3333, 0.5005, 0.5175], ["Si", 0.5008, 0.8347, 0.5188], ["Si", 0.4997, 0.3336, 0.5176], ["Si", 0.6668, 0.668, 0.5184], ["Si", 0.8334, 0.0003, 0.518], ["Si", 0.667, 0.1666, 0.5173], ["Si", 0.8349, 0.5007, 0.5181], ["Si", 0.9991, 0.8326, 0.5182], ["Si", 0.9998, 0.3341, 0.5186], ["C", 0.1667, 0.5, 0.5049], ["C", 0.3333, 0.8333, 0.5049], ["C", 0.1667, 1.0, 0.5049], ["C", 0.3333, 0.3333, 0.5049], ["C", 0.5, 0.6667, 0.5049], ["C", 0.5, 0.1667, 0.5049], ["C", 0.6667, 0.5, 0.5049], ["C", 0.8333, 0.8333, 0.5049], ["C", 0.6667, 1.0, 0.5049], ["C", 0.8333, 0.3333, 0.5049], ["C", 0.0, 0.6667, 0.5049], ["C", 0.0, 0.1667, 0.5049], ["Si", 0.1667, 0.5, 0.4655], ["Si", 0.3333, 0.8333, 0.4655], ["Si", 0.1667, 1.0, 0.4655], ["Si", 0.3333, 0.3333, 0.4655], ["Si", 0.5, 0.6667, 0.4655], ["Si", 0.5, 0.1667, 0.4655], ["Si", 0.6667, 0.5, 0.4655], ["Si", 0.8333, 0.8333, 0.4655], ["Si", 0.6667, 1.0, 0.4655], ["Si", 0.8333, 0.3333, 0.4655], ["Si", 0.0, 0.6667, 0.4655], ["Si", 0.0, 0.1667, 0.4655], ["C", 0.1667, 0.6667, 0.4524], ["C", 0.3333, 0.0, 0.4524], ["C", 0.1667, 0.1667, 0.4524], ["C", 0.3333, 0.5, 0.4524], ["C", 0.5, 0.8333, 0.4524], ["C", 0.5, 0.3333, 0.4524], ["C", 0.6667, 0.6667, 0.4524], ["C", 0.8333, 0.0, 0.4524], ["C", 0.6667, 0.1667, 0.4524], ["C", 0.8333, 0.5, 0.4524], ["C", 0.0, 0.8333, 0.4524], ["C", 0.0, 0.3333, 0.4524], ["Si", 0.1667, 0.6667, 0.4131], ["Si", 0.3333, 0.0, 0.4131], ["Si", 0.1667, 0.1667, 0.4131], ["Si", 0.3333, 0.5, 0.4131], ["Si", 0.5, 0.8333, 0.4131], ["Si", 0.5, 0.3333, 0.4131], ["Si", 0.6667, 0.6667, 0.4131], ["Si", 0.8333, 0.0, 0.4131], ["Si", 0.6667, 0.1667, 0.4131], ["Si", 0.8333, 0.5, 0.4131], ["Si", 0.0, 0.8333, 0.4131], ["Si", 0.0, 0.3333, 0.4131], ["C", 1.0, 0.5, 0.4001], ["C", 0.1667, 0.8333, 0.4001], ["C", 0.0, 0.0, 0.4001], ["C", 0.1667, 0.3333, 0.4001], ["C", 0.3333, 0.6667, 0.4001], ["C", 0.3333, 0.1667, 0.4001], ["C", 0.5, 0.5, 0.4001], ["C", 0.6667, 0.8333, 0.4001], ["C", 0.5, 1.0, 0.4001], ["C", 0.6667, 0.3333, 0.4001], ["C", 0.8333, 0.6667, 0.4001], ["C", 0.8333, 0.1667, 0.4001], ["Si", 1.0, 0.5, 0.3607], ["Si", 0.1667, 0.8333, 0.3607], ["Si", 0.0, 0.0, 0.3607], ["Si", 0.1667, 0.3333, 0.3607], ["Si", 0.3333, 0.6667, 0.3607], ["Si", 0.3333, 0.1667, 0.3607], ["Si", 0.5, 0.5, 0.3607], ["Si", 0.6667, 0.8333, 0.3607], ["Si", 0.5, 1.0, 0.3607], ["Si", 0.6667, 0.3333, 0.3607], ["Si", 0.8333, 0.6667, 0.3607], ["Si", 0.8333, 0.1667, 0.3607], ["C", 0.1667, 0.6667, 0.3476], ["C", 0.3333, 0.0, 0.3476], ["C", 0.1667, 0.1667, 0.3476], ["C", 0.3333, 0.5, 0.3476], ["C", 0.5, 0.8333, 0.3476], ["C", 0.5, 0.3333, 0.3476], ["C", 0.6667, 0.6667, 0.3476], ["C", 0.8333, 0.0, 0.3476], ["C", 0.6667, 0.1667, 0.3476], ["C", 0.8333, 0.5, 0.3476], ["C", 0.0, 0.8333, 0.3476], ["C", 0.0, 0.3333, 0.3476], ["H", 0.1667, 0.6667, 0.3253], ["H", 0.3333, 0.0, 0.3253], ["H", 0.1667, 0.1667, 0.3253], ["H", 0.3333, 0.5, 0.3253], ["H", 0.5, 0.8333, 0.3253], ["H", 0.5, 0.3333, 0.3253], ["H", 0.6667, 0.6667, 0.3253], ["H", 0.8333, 0.0, 0.3253], ["H", 0.6667, 0.1667, 0.3253], ["H", 0.8333, 0.5, 0.3253], ["H", 0.0, 0.8333, 0.3253], ["H", 0.0, 0.3333, 0.3253], ["Si", 0.0018, 0.5063, 0.0009], ["Si", 0.1669, 0.8421, 0.999], ["Si", 0.9955, 0.9944, 0.9995], ["Si", 0.1628, 0.3346, 0.9989], ["Si", 0.3349, 0.668, 0.0009], ["Si", 0.3393, 0.173, 0.0007], ["Si", 0.4985, 0.5014, 0.0021], ["Si", 0.6684, 0.8308, 0.9983], ["Si", 0.4988, 0.0013, 0.9992], ["Si", 0.6671, 0.3363, 0.0002], ["Si", 0.8343, 0.6658, 0.0017], ["Si", 0.8367, 0.169, 0.9988], ["C", 0.1695, 0.6734, 0.0125], ["C", 0.3359, 0.0044, 0.0131], ["C", 0.1658, 0.1668, 0.0115], ["C", 0.3298, 0.4993, 0.0133], ["C", 0.5025, 0.8355, 0.012], ["C", 0.5023, 0.3362, 0.0143], ["C", 0.6663, 0.6671, 0.0139], ["C", 0.8325, 0.0006, 0.0122], ["C", 0.6679, 0.1677, 0.0115], ["C", 0.8333, 0.4989, 0.0139], ["C", 1.0, 0.8341, 0.014], ["C", 0.9995, 0.3361, 0.0129], ["Si", 0.1671, 0.6683, 0.0521], ["Si", 0.3337, 0.0006, 0.0523], ["Si", 0.1662, 0.1665, 0.0518], ["Si", 0.3321, 0.4995, 0.0526], ["Si", 0.5009, 0.834, 0.0519], ["Si", 0.5006, 0.3337, 0.053], ["Si", 0.6668, 0.6673, 0.0526], ["Si", 0.833, 0.9998, 0.0518], ["Si", 0.667, 0.1667, 0.0518], ["Si", 0.8331, 0.4994, 0.0528], ["Si", 0.0003, 0.8338, 0.0526], ["Si", 0.9998, 0.3335, 0.0522], ["C", 0.1667, 0.5, 0.0654], ["C", 0.3333, 0.8333, 0.0654], ["C", 0.1667, 1.0, 0.0654], ["C", 0.3333, 0.3333, 0.0654], ["C", 0.5, 0.6667, 0.0654], ["C", 0.5, 0.1667, 0.0654], ["C", 0.6667, 0.5, 0.0654], ["C", 0.8333, 0.8333, 0.0654], ["C", 0.6667, 1.0, 0.0654], ["C", 0.8333, 0.3333, 0.0654], ["C", 0.0, 0.6667, 0.0654], ["C", 0.0, 0.1667, 0.0654], ["Si", 0.1667, 0.5, 0.1048], ["Si", 0.3333, 0.8333, 0.1048], ["Si", 0.1667, 1.0, 0.1048], ["Si", 0.3333, 0.3333, 0.1048], ["Si", 0.5, 0.6667, 0.1048], ["Si", 0.5, 0.1667, 0.1048], ["Si", 0.6667, 0.5, 0.1048], ["Si", 0.8333, 0.8333, 0.1048], ["Si", 0.6667, 1.0, 0.1048], ["Si", 0.8333, 0.3333, 0.1048], ["Si", 0.0, 0.6667, 0.1048], ["Si", 0.0, 0.1667, 0.1048], ["C", 0.1667, 0.6667, 0.1179], ["C", 0.3333, 0.0, 0.1179], ["C", 0.1667, 0.1667, 0.1179], ["C", 0.3333, 0.5, 0.1179], ["C", 0.5, 0.8333, 0.1179], ["C", 0.5, 0.3333, 0.1179], ["C", 0.6667, 0.6667, 0.1179], ["C", 0.8333, 0.0, 0.1179], ["C", 0.6667, 0.1667, 0.1179], ["C", 0.8333, 0.5, 0.1179], ["C", 0.0, 0.8333, 0.1179], ["C", 0.0, 0.3333, 0.1179], ["Si", 0.1667, 0.6667, 0.1572], ["Si", 0.3333, 0.0, 0.1572], ["Si", 0.1667, 0.1667, 0.1572], ["Si", 0.3333, 0.5, 0.1572], ["Si", 0.5, 0.8333, 0.1572], ["Si", 0.5, 0.3333, 0.1572], ["Si", 0.6667, 0.6667, 0.1572], ["Si", 0.8333, 0.0, 0.1572], ["Si", 0.6667, 0.1667, 0.1572], ["Si", 0.8333, 0.5, 0.1572], ["Si", 0.0, 0.8333, 0.1572], ["Si", 0.0, 0.3333, 0.1572], ["C", 1.0, 0.5, 0.1702], ["C", 0.1667, 0.8333, 0.1702], ["C", 0.0, 0.0, 0.1702], ["C", 0.1667, 0.3333, 0.1702], ["C", 0.3333, 0.6667, 0.1702], ["C", 0.3333, 0.1667, 0.1702], ["C", 0.5, 0.5, 0.1702], ["C", 0.6667, 0.8333, 0.1702], ["C", 0.5, 1.0, 0.1702], ["C", 0.6667, 0.3333, 0.1702], ["C", 0.8333, 0.6667, 0.1702], ["C", 0.8333, 0.1667, 0.1702], ["Si", 1.0, 0.5, 0.2096], ["Si", 0.1667, 0.8333, 0.2096], ["Si", 0.0, 0.0, 0.2096], ["Si", 0.1667, 0.3333, 0.2096], ["Si", 0.3333, 0.6667, 0.2096], ["Si", 0.3333, 0.1667, 0.2096], ["Si", 0.5, 0.5, 0.2096], ["Si", 0.6667, 0.8333, 0.2096], ["Si", 0.5, 1.0, 0.2096], ["Si", 0.6667, 0.3333, 0.2096], ["Si", 0.8333, 0.6667, 0.2096], ["Si", 0.8333, 0.1667, 0.2096], ["C", 0.1667, 0.6667, 0.2227], ["C", 0.3333, 0.0, 0.2227], ["C", 0.1667, 0.1667, 0.2227], ["C", 0.3333, 0.5, 0.2227], ["C", 0.5, 0.8333, 0.2227], ["C", 0.5, 0.3333, 0.2227], ["C", 0.6667, 0.6667, 0.2227], ["C", 0.8333, 0.0, 0.2227], ["C", 0.6667, 0.1667, 0.2227], ["C", 0.8333, 0.5, 0.2227], ["C", 0.0, 0.8333, 0.2227], ["C", 0.0, 0.3333, 0.2227], ["H", 0.1667, 0.6667, 0.245], ["H", 0.3333, 0.0, 0.245], ["H", 0.1667, 0.1667, 0.245], ["H", 0.3333, 0.5, 0.245], ["H", 0.5, 0.8333, 0.245], ["H", 0.5, 0.3333, 0.245], ["H", 0.6667, 0.6667, 0.245], ["H", 0.8333, 0.0, 0.245], ["H", 0.6667, 0.1667, 0.245], ["H", 0.8333, 0.5, 0.245], ["H", 0.0, 0.8333, 0.245], ["H", 0.0, 0.3333, 0.245], ["O", 0.9797, 0.4113, 0.6731], ["O", 0.0766, 0.0417, 0.7178], ["O", 0.4314, 0.0834, 0.6518], ["O", 0.3475, 0.6543, 0.6044], ["Ge", 0.0412, 0.5462, 0.643], ["O", 0.0778, 0.1638, 0.9228], ["O", 0.9618, 0.8246, 0.7605], ["O", 0.4656, 0.8324, 0.8019], ["Ge", 0.6243, 0.4429, 0.794], ["O", 0.3328, 0.1627, 0.6049], ["O", 0.5348, 0.5405, 0.8034], ["O", 0.887, 0.1964, 0.7739], ["O", 0.676, 0.8156, 0.9647], ["O", 0.1714, 0.5407, 0.7136], ["Ge", 0.107, 0.9235, 0.7383], ["Sc", 0.1758, 0.042, 0.9443], ["Sc", 0.232, 0.908, 0.6771], ["Ge", 0.017, 0.3235, 0.796], ["Ge", 0.1293, 0.8229, 0.9002], ["Ge", 0.5307, 0.9178, 0.835], ["Ge", 0.2488, 0.4955, 0.6819], ["O", 0.6555, 0.5412, 0.9259], ["Ge", 0.0859, 0.2074, 0.7182], ["O", 0.1416, 0.9957, 0.6547], ["Ge", 0.3308, 0.4949, 0.6212], ["O", 0.1825, 0.3121, 0.6892], ["O", 0.3371, 0.6592, 0.9668], ["O", 0.9235, 0.3698, 0.8206], ["O", 0.6778, 0.0853, 0.8166], ["O", 0.1065, 0.2393, 0.8108], ["O", 0.593, 0.9431, 0.6517], ["O", 0.0006, 0.0874, 0.8625], ["O", 0.492, 0.0001, 0.9649], ["Ge", 0.7302, 0.5391, 0.635], ["O", 0.1505, 0.3086, 0.7484], ["Ge", 0.7427, 0.2713, 0.8294], ["O", 0.574, 0.5725, 0.8702], ["O", 0.0039, 0.5187, 0.9671], ["O", 0.749, 0.2835, 0.8659], ["Ge", 0.877, 0.2208, 0.6783], ["O", 0.2988, 0.9624, 0.9165], ["O", 0.3824, 0.4472, 0.6531], ["Ge", 0.1569, 0.0023, 0.62], ["O", 0.5991, 0.1002, 0.7587], ["O", 0.8833, 0.5608, 0.6534], ["Ge", 0.3689, 0.6781, 0.9323], ["O", 0.1051, 0.8104, 0.7105], ["O", 0.8853, 0.1056, 0.653], ["O", 0.4099, 0.5253, 0.7434], ["O", 0.1904, 0.0408, 0.8292], ["O", 0.1726, 0.8733, 0.9659], ["O", 0.3361, 0.6858, 0.7628], ["O", 0.9098, 0.1767, 0.7111], ["Sc", 0.4545, 0.1277, 0.7388], ["Ge", 0.035, 0.5561, 0.9324], ["O", 0.1307, 0.7959, 0.865], ["Ge", 0.5479, 0.0489, 0.6732], ["O", 0.1687, 0.8571, 0.6046], ["O", 0.7065, 0.2079, 0.6808], ["O", 0.4254, 0.984, 0.7007], ["Ge", 0.5149, 0.4801, 0.901], ["Ge", 0.2277, 0.9028, 0.8356], ["O", 0.6918, 0.862, 0.6062], ["O", 0.8156, 0.6438, 0.6048], ["O", 0.1472, 0.3358, 0.9647], ["O", 0.2654, 0.5577, 0.8205], ["Ge", 0.9548, 0.0355, 0.897], ["O", 0.2686, 0.9964, 0.7552], ["O", 0.6652, 0.6206, 0.751], ["O", 0.6159, 0.3212, 0.8199], ["Ge", 0.5149, 0.2057, 0.6229], ["O", 0.2124, 0.6676, 0.9182], ["Ge", 0.7177, 0.1451, 0.8885], ["O", 0.6441, 0.9851, 0.8687], ["Ge", 0.5276, 0.3743, 0.9495], ["Ge", 0.2736, 0.6886, 0.7978], ["O", 0.058, 0.938, 0.9083], ["Ge", 0.8385, 0.6414, 0.7568], ["Sc", 0.5973, 0.7818, 0.8855], ["O", 0.979, 0.6671, 0.9159], ["O", 0.4323, 0.5926, 0.9102], ["Sc", 0.007, 0.5932, 0.7009], ["O", 0.8134, 0.158, 0.6043], ["O", 0.4098, 0.2641, 0.7188], ["O", 0.485, 0.4892, 0.9682], ["O", 0.6551, 0.3402, 0.9657], ["O", 0.1477, 0.7033, 0.6646], ["O", 0.1867, 0.3435, 0.6039], ["O", 0.429, 0.6387, 0.6881], ["Ge", 0.4689, 0.9958, 0.9296], ["O", 0.5085, 0.0467, 0.6038], ["O", 0.5827, 0.3656, 0.6448], ["Sc", 0.4147, 0.5262, 0.8374], ["O", 0.4854, 0.4986, 0.6031], ["O", 0.9869, 0.978, 0.9652], ["O", 0.6681, 0.3305, 0.6015], ["O", 0.8491, 0.128, 0.9071], ["O", 0.1996, 0.5132, 0.6464], ["O", 0.8795, 0.5514, 0.7317], ["Sc", 0.8026, 0.769, 0.9419], ["Ge", 0.7087, 0.0584, 0.7767], ["O", 0.4098, 0.9754, 0.8459], ["O", 0.8399, 0.6614, 0.9685], ["O", 0.795, 0.8611, 0.9019], ["O", 0.497, 0.8517, 0.9185], ["O", 0.1061, 0.4873, 0.7763], ["O", 0.1794, 0.7793, 0.8079], ["O", 0.3029, 0.3287, 0.8553], ["O", 0.9941, 0.3879, 0.9196], ["O", 0.4229, 0.3095, 0.9174], ["O", 0.6808, 0.6587, 0.651], ["Ge", 0.5368, 0.5691, 0.6739], ["O", 0.8474, 0.1746, 0.9644], ["Ge", 0.7427, 0.0124, 0.6285], ["Ge", 0.2281, 0.5027, 0.7472], ["Ge", 0.5115, 0.4384, 0.7329], ["O", 0.0165, 0.0132, 0.6034], ["O", 0.0103, 0.5101, 0.6069], ["O", 0.5984, 0.1508, 0.9131], ["Sc", 0.5442, 0.6988, 0.7719], ["Ge", 0.9942, 0.2512, 0.9408], ["O", 0.543, 0.3455, 0.7633], ["Ge", 0.1559, 0.1789, 0.8407], ["O", 0.7025, 0.8962, 0.7719], ["O", 0.5104, 0.7506, 0.8485], ["O", 0.8112, 0.5596, 0.7899], ["O", 0.6086, 0.521, 0.7012], ["O", 0.3591, 0.1927, 0.9659]]}, "structure_after_r2scan": {"lattice_angstrom": [[9.228, 5.328, 0.0], [-9.228, 5.328, 0.0], [0.0, 0.0, 48.051]], "sites_fractional": [["Si", 0.0031, 0.5015, 0.5723], ["Si", 0.1659, 0.8353, 0.5702], ["Si", 0.9994, 0.0007, 0.5691], ["Si", 0.1678, 0.3344, 0.5698], ["Si", 0.3368, 0.667, 0.5709], ["Si", 0.3323, 0.1677, 0.5686], ["Si", 0.4974, 0.5015, 0.5695], ["Si", 0.6702, 0.8378, 0.5715], ["Si", 0.5012, 0.0098, 0.5706], ["Si", 0.669, 0.3347, 0.5683], ["Si", 0.8287, 0.662, 0.5709], ["Si", 0.8294, 0.1654, 0.5704], ["C", 0.1686, 0.6687, 0.5587], ["C", 0.3319, 0.0012, 0.5567], ["C", 0.1667, 0.1675, 0.5567], ["C", 0.3324, 0.501, 0.556], ["C", 0.5019, 0.8388, 0.5591], ["C", 0.4997, 0.3343, 0.557], ["C", 0.6658, 0.6688, 0.5578], ["C", 0.8342, 0.0018, 0.5571], ["C", 0.6677, 0.1688, 0.556], ["C", 0.8367, 0.5009, 0.5574], ["C", 0.9967, 0.8311, 0.5576], ["C", 0.9989, 0.3333, 0.5585], ["Si", 0.1668, 0.6667, 0.5186], ["Si", 0.3331, 0.9999, 0.5177], ["Si", 0.1669, 0.1669, 0.5176], ["Si", 0.3331, 0.5003, 0.5176], ["Si", 0.5004, 0.8344, 0.5187], ["Si", 0.4994, 0.3331, 0.5176], ["Si", 0.6665, 0.6675, 0.5183], ["Si", 0.8333, 0.0001, 0.5179], ["Si", 0.667, 0.1668, 0.5175], ["Si", 0.8346, 0.5001, 0.5181], ["Si", 0.9988, 0.8323, 0.5181], ["Si", 0.9994, 0.3334, 0.5185], ["C", 0.1667, 0.5, 0.5049], ["C", 0.3333, 0.8333, 0.5049], ["C", 0.1667, 1.0, 0.5049], ["C", 0.3333, 0.3333, 0.5049], ["C", 0.5, 0.6667, 0.5049], ["C", 0.5, 0.1667, 0.5049], ["C", 0.6667, 0.5, 0.5049], ["C", 0.8333, 0.8333, 0.5049], ["C", 0.6667, 1.0, 0.5049], ["C", 0.8333, 0.3333, 0.5049], ["C", 0.0, 0.6667, 0.5049], ["C", 0.0, 0.1667, 0.5049], ["Si", 0.1667, 0.5, 0.4655], ["Si", 0.3333, 0.8333, 0.4655], ["Si", 0.1667, 1.0, 0.4655], ["Si", 0.3333, 0.3333, 0.4655], ["Si", 0.5, 0.6667, 0.4655], ["Si", 0.5, 0.1667, 0.4655], ["Si", 0.6667, 0.5, 0.4655], ["Si", 0.8333, 0.8333, 0.4655], ["Si", 0.6667, 1.0, 0.4655], ["Si", 0.8333, 0.3333, 0.4655], ["Si", 0.0, 0.6667, 0.4655], ["Si", 0.0, 0.1667, 0.4655], ["C", 0.1667, 0.6667, 0.4524], ["C", 0.3333, 0.0, 0.4524], ["C", 0.1667, 0.1667, 0.4524], ["C", 0.3333, 0.5, 0.4524], ["C", 0.5, 0.8333, 0.4524], ["C", 0.5, 0.3333, 0.4524], ["C", 0.6667, 0.6667, 0.4524], ["C", 0.8333, 0.0, 0.4524], ["C", 0.6667, 0.1667, 0.4524], ["C", 0.8333, 0.5, 0.4524], ["C", 0.0, 0.8333, 0.4524], ["C", 0.0, 0.3333, 0.4524], ["Si", 0.1667, 0.6667, 0.4131], ["Si", 0.3333, 0.0, 0.4131], ["Si", 0.1667, 0.1667, 0.4131], ["Si", 0.3333, 0.5, 0.4131], ["Si", 0.5, 0.8333, 0.4131], ["Si", 0.5, 0.3333, 0.4131], ["Si", 0.6667, 0.6667, 0.4131], ["Si", 0.8333, 0.0, 0.4131], ["Si", 0.6667, 0.1667, 0.4131], ["Si", 0.8333, 0.5, 0.4131], ["Si", 0.0, 0.8333, 0.4131], ["Si", 0.0, 0.3333, 0.4131], ["C", 1.0, 0.5, 0.4001], ["C", 0.1667, 0.8333, 0.4001], ["C", 0.0, 0.0, 0.4001], ["C", 0.1667, 0.3333, 0.4001], ["C", 0.3333, 0.6667, 0.4001], ["C", 0.3333, 0.1667, 0.4001], ["C", 0.5, 0.5, 0.4001], ["C", 0.6667, 0.8333, 0.4001], ["C", 0.5, 1.0, 0.4001], ["C", 0.6667, 0.3333, 0.4001], ["C", 0.8333, 0.6667, 0.4001], ["C", 0.8333, 0.1667, 0.4001], ["Si", 1.0, 0.5, 0.3607], ["Si", 0.1667, 0.8333, 0.3607], ["Si", 0.0, 0.0, 0.3607], ["Si", 0.1667, 0.3333, 0.3607], ["Si", 0.3333, 0.6667, 0.3607], ["Si", 0.3333, 0.1667, 0.3607], ["Si", 0.5, 0.5, 0.3607], ["Si", 0.6667, 0.8333, 0.3607], ["Si", 0.5, 1.0, 0.3607], ["Si", 0.6667, 0.3333, 0.3607], ["Si", 0.8333, 0.6667, 0.3607], ["Si", 0.8333, 0.1667, 0.3607], ["C", 0.1667, 0.6667, 0.3476], ["C", 0.3333, 0.0, 0.3476], ["C", 0.1667, 0.1667, 0.3476], ["C", 0.3333, 0.5, 0.3476], ["C", 0.5, 0.8333, 0.3476], ["C", 0.5, 0.3333, 0.3476], ["C", 0.6667, 0.6667, 0.3476], ["C", 0.8333, 0.0, 0.3476], ["C", 0.6667, 0.1667, 0.3476], ["C", 0.8333, 0.5, 0.3476], ["C", 0.0, 0.8333, 0.3476], ["C", 0.0, 0.3333, 0.3476], ["H", 0.1667, 0.6667, 0.3253], ["H", 0.3333, 0.0, 0.3253], ["H", 0.1667, 0.1667, 0.3253], ["H", 0.3333, 0.5, 0.3253], ["H", 0.5, 0.8333, 0.3253], ["H", 0.5, 0.3333, 0.3253], ["H", 0.6667, 0.6667, 0.3253], ["H", 0.8333, 0.0, 0.3253], ["H", 0.6667, 0.1667, 0.3253], ["H", 0.8333, 0.5, 0.3253], ["H", 0.0, 0.8333, 0.3253], ["H", 0.0, 0.3333, 0.3253], ["Si", 0.0008, 0.5029, 0.0007], ["Si", 0.166, 0.8384, 0.9993], ["Si", 0.9945, 0.991, 0.9994], ["Si", 0.162, 0.3318, 0.9989], ["Si", 0.3338, 0.665, 0.001], ["Si", 0.3374, 0.1693, 0.001], ["Si", 0.4974, 0.4981, 0.0019], ["Si", 0.6666, 0.8279, 0.9989], ["Si", 0.4979, 0.9976, 0.9993], ["Si", 0.6663, 0.3325, 0.0006], ["Si", 0.8336, 0.6628, 0.0019], ["Si", 0.8355, 0.1652, 0.9989], ["C", 0.1685, 0.6701, 0.0124], ["C", 0.3353, 0.0014, 0.0131], ["C", 0.1646, 0.1642, 0.0115], ["C", 0.3294, 0.4968, 0.0132], ["C", 0.5011, 0.8326, 0.0122], ["C", 0.5012, 0.3334, 0.0143], ["C", 0.6652, 0.6638, 0.0138], ["C", 0.8318, 0.9977, 0.0123], ["C", 0.6671, 0.1643, 0.0116], ["C", 0.8328, 0.4961, 0.0139], ["C", 0.9991, 0.8312, 0.0141], ["C", 0.9987, 0.3334, 0.0128], ["Si", 0.1669, 0.6677, 0.0521], ["Si", 0.3337, 0.0001, 0.0523], ["Si", 0.1658, 0.1659, 0.0518], ["Si", 0.332, 0.499, 0.0525], ["Si", 0.5005, 0.8334, 0.052], ["Si", 0.5004, 0.3332, 0.053], ["Si", 0.6664, 0.6665, 0.0526], ["Si", 0.8329, 0.9992, 0.0519], ["Si", 0.6669, 0.1661, 0.0518], ["Si", 0.8331, 0.4989, 0.0527], ["Si", 0.0001, 0.8333, 0.0526], ["Si", 0.9996, 0.3331, 0.0521], ["C", 0.1667, 0.5, 0.0654], ["C", 0.3333, 0.8333, 0.0654], ["C", 0.1667, 1.0, 0.0654], ["C", 0.3333, 0.3333, 0.0654], ["C", 0.5, 0.6667, 0.0654], ["C", 0.5, 0.1667, 0.0654], ["C", 0.6667, 0.5, 0.0654], ["C", 0.8333, 0.8333, 0.0654], ["C", 0.6667, 1.0, 0.0654], ["C", 0.8333, 0.3333, 0.0654], ["C", 0.0, 0.6667, 0.0654], ["C", 0.0, 0.1667, 0.0654], ["Si", 0.1667, 0.5, 0.1048], ["Si", 0.3333, 0.8333, 0.1048], ["Si", 0.1667, 1.0, 0.1048], ["Si", 0.3333, 0.3333, 0.1048], ["Si", 0.5, 0.6667, 0.1048], ["Si", 0.5, 0.1667, 0.1048], ["Si", 0.6667, 0.5, 0.1048], ["Si", 0.8333, 0.8333, 0.1048], ["Si", 0.6667, 1.0, 0.1048], ["Si", 0.8333, 0.3333, 0.1048], ["Si", 0.0, 0.6667, 0.1048], ["Si", 0.0, 0.1667, 0.1048], ["C", 0.1667, 0.6667, 0.1179], ["C", 0.3333, 0.0, 0.1179], ["C", 0.1667, 0.1667, 0.1179], ["C", 0.3333, 0.5, 0.1179], ["C", 0.5, 0.8333, 0.1179], ["C", 0.5, 0.3333, 0.1179], ["C", 0.6667, 0.6667, 0.1179], ["C", 0.8333, 0.0, 0.1179], ["C", 0.6667, 0.1667, 0.1179], ["C", 0.8333, 0.5, 0.1179], ["C", 0.0, 0.8333, 0.1179], ["C", 0.0, 0.3333, 0.1179], ["Si", 0.1667, 0.6667, 0.1572], ["Si", 0.3333, 0.0, 0.1572], ["Si", 0.1667, 0.1667, 0.1572], ["Si", 0.3333, 0.5, 0.1572], ["Si", 0.5, 0.8333, 0.1572], ["Si", 0.5, 0.3333, 0.1572], ["Si", 0.6667, 0.6667, 0.1572], ["Si", 0.8333, 0.0, 0.1572], ["Si", 0.6667, 0.1667, 0.1572], ["Si", 0.8333, 0.5, 0.1572], ["Si", 0.0, 0.8333, 0.1572], ["Si", 0.0, 0.3333, 0.1572], ["C", 1.0, 0.5, 0.1702], ["C", 0.1667, 0.8333, 0.1702], ["C", 0.0, 0.0, 0.1702], ["C", 0.1667, 0.3333, 0.1702], ["C", 0.3333, 0.6667, 0.1702], ["C", 0.3333, 0.1667, 0.1702], ["C", 0.5, 0.5, 0.1702], ["C", 0.6667, 0.8333, 0.1702], ["C", 0.5, 1.0, 0.1702], ["C", 0.6667, 0.3333, 0.1702], ["C", 0.8333, 0.6667, 0.1702], ["C", 0.8333, 0.1667, 0.1702], ["Si", 1.0, 0.5, 0.2096], ["Si", 0.1667, 0.8333, 0.2096], ["Si", 0.0, 0.0, 0.2096], ["Si", 0.1667, 0.3333, 0.2096], ["Si", 0.3333, 0.6667, 0.2096], ["Si", 0.3333, 0.1667, 0.2096], ["Si", 0.5, 0.5, 0.2096], ["Si", 0.6667, 0.8333, 0.2096], ["Si", 0.5, 1.0, 0.2096], ["Si", 0.6667, 0.3333, 0.2096], ["Si", 0.8333, 0.6667, 0.2096], ["Si", 0.8333, 0.1667, 0.2096], ["C", 0.1667, 0.6667, 0.2227], ["C", 0.3333, 0.0, 0.2227], ["C", 0.1667, 0.1667, 0.2227], ["C", 0.3333, 0.5, 0.2227], ["C", 0.5, 0.8333, 0.2227], ["C", 0.5, 0.3333, 0.2227], ["C", 0.6667, 0.6667, 0.2227], ["C", 0.8333, 0.0, 0.2227], ["C", 0.6667, 0.1667, 0.2227], ["C", 0.8333, 0.5, 0.2227], ["C", 0.0, 0.8333, 0.2227], ["C", 0.0, 0.3333, 0.2227], ["H", 0.1667, 0.6667, 0.245], ["H", 0.3333, 0.0, 0.245], ["H", 0.1667, 0.1667, 0.245], ["H", 0.3333, 0.5, 0.245], ["H", 0.5, 0.8333, 0.245], ["H", 0.5, 0.3333, 0.245], ["H", 0.6667, 0.6667, 0.245], ["H", 0.8333, 0.0, 0.245], ["H", 0.6667, 0.1667, 0.245], ["H", 0.8333, 0.5, 0.245], ["H", 0.0, 0.8333, 0.245], ["H", 0.0, 0.3333, 0.245], ["O", 0.9727, 0.39, 0.6733], ["O", 0.0713, 0.0123, 0.7165], ["O", 0.4197, 0.0677, 0.6518], ["O", 0.3448, 0.6503, 0.6046], ["Ge", 0.0312, 0.5271, 0.6427], ["O", 0.0737, 0.1521, 0.9228], ["O", 0.9533, 0.7982, 0.7604], ["O", 0.4596, 0.7972, 0.8017], ["Ge", 0.6205, 0.4134, 0.7929], ["O", 0.3266, 0.1567, 0.6052], ["O", 0.5336, 0.5123, 0.803], ["O", 0.8696, 0.1736, 0.7717], ["O", 0.6704, 0.81, 0.9652], ["O", 0.1732, 0.5138, 0.7129], ["Ge", 0.1007, 0.8987, 0.7388], ["Sc", 0.1754, 0.031, 0.944], ["Sc", 0.216, 0.8906, 0.6771], ["Ge", 0.0075, 0.2897, 0.7939], ["Ge", 0.1298, 0.8123, 0.8993], ["Ge", 0.5224, 0.8872, 0.8344], ["Ge", 0.2522, 0.4691, 0.6806], ["O", 0.6566, 0.5295, 0.9266], ["Ge", 0.0788, 0.1777, 0.7165], ["O", 0.1305, 0.9816, 0.6545], ["Ge", 0.3265, 0.4893, 0.6205], ["O", 0.1768, 0.2839, 0.6879], ["O", 0.3363, 0.6582, 0.967], ["O", 0.92, 0.3363, 0.8199], ["O", 0.6715, 0.0521, 0.8157], ["O", 0.0858, 0.193, 0.8077], ["O", 0.5835, 0.9293, 0.6502], ["O", 0.9952, 0.0678, 0.8614], ["O", 0.4917, 0.9939, 0.9649], ["Ge", 0.7206, 0.5159, 0.6316], ["O", 0.1395, 0.2757, 0.7471], ["Ge", 0.7381, 0.2399, 0.8279], ["O", 0.5701, 0.5482, 0.8698], ["O", 0.0037, 0.5131, 0.9669], ["O", 0.7394, 0.2553, 0.8641], ["Ge", 0.8667, 0.2005, 0.6783], ["O", 0.2974, 0.9416, 0.9167], ["O", 0.371, 0.4295, 0.6523], ["Ge", 0.1496, 0.9943, 0.6198], ["O", 0.5789, 0.0514, 0.7581], ["O", 0.8641, 0.5208, 0.6502], ["Ge", 0.3687, 0.6572, 0.9327], ["O", 0.1037, 0.7859, 0.7118], ["O", 0.8754, 0.0878, 0.6526], ["O", 0.403, 0.4873, 0.7445], ["O", 0.1725, 0.0021, 0.8273], ["O", 0.1715, 0.8689, 0.9661], ["O", 0.3321, 0.6533, 0.7621], ["O", 0.9032, 0.1491, 0.7101], ["Sc", 0.4439, 0.0925, 0.7382], ["Ge", 0.0356, 0.5433, 0.9321], ["O", 0.1305, 0.7721, 0.8647], ["Ge", 0.5357, 0.0296, 0.6724], ["O", 0.1658, 0.8526, 0.6044], ["O", 0.6948, 0.184, 0.6822], ["O", 0.4122, 0.9584, 0.6998], ["Ge", 0.5198, 0.4643, 0.9013], ["Ge", 0.2193, 0.8713, 0.8341], ["O", 0.6883, 0.8529, 0.6057], ["O", 0.8158, 0.6422, 0.6044], ["O", 0.1473, 0.3318, 0.9645], ["O", 0.2606, 0.5204, 0.8187], ["Ge", 0.9544, 0.0227, 0.8965], ["O", 0.2598, 0.9719, 0.7565], ["O", 0.6603, 0.59, 0.7502], ["O", 0.611, 0.2883, 0.8179], ["Ge", 0.5033, 0.1947, 0.6232], ["O", 0.2124, 0.6405, 0.9176], ["Ge", 0.7103, 0.1206, 0.8874], ["O", 0.6351, 0.9581, 0.868], ["Ge", 0.5234, 0.3626, 0.9503], ["Ge", 0.2686, 0.6546, 0.797], ["O", 0.0692, 0.9367, 0.9061], ["Ge", 0.8348, 0.614, 0.7561], ["Sc", 0.5955, 0.7601, 0.8852], ["O", 0.9854, 0.6599, 0.9162], ["O", 0.4343, 0.5742, 0.9104], ["Sc", 0.0142, 0.5697, 0.7021], ["O", 0.808, 0.1515, 0.6043], ["O", 0.3944, 0.2275, 0.719], ["O", 0.4818, 0.4817, 0.9679], ["O", 0.6525, 0.3312, 0.9661], ["O", 0.1273, 0.685, 0.6647], ["O", 0.1831, 0.3382, 0.6036], ["O", 0.4321, 0.6053, 0.6898], ["Ge", 0.4676, 0.9757, 0.9297], ["O", 0.5078, 0.0469, 0.6038], ["O", 0.5662, 0.3504, 0.6453], ["Sc", 0.4117, 0.4971, 0.8369], ["O", 0.4835, 0.4955, 0.6033], ["O", 0.9857, 0.9724, 0.9651], ["O", 0.6631, 0.3343, 0.6026], ["O", 0.8461, 0.1116, 0.9054], ["O", 0.1974, 0.5056, 0.6471], ["O", 0.8805, 0.5242, 0.732], ["Sc", 0.7962, 0.7636, 0.9431], ["Ge", 0.6985, 0.0238, 0.776], ["O", 0.4027, 0.9496, 0.8434], ["O", 0.8385, 0.6567, 0.9687], ["O", 0.7959, 0.8465, 0.9021], ["O", 0.4962, 0.8315, 0.9189], ["O", 0.1003, 0.4557, 0.7752], ["O", 0.1709, 0.7405, 0.8077], ["O", 0.2962, 0.2947, 0.851], ["O", 0.9814, 0.3705, 0.9199], ["O", 0.4244, 0.2946, 0.9175], ["O", 0.6781, 0.635, 0.6509], ["Ge", 0.5352, 0.5345, 0.6732], ["O", 0.8457, 0.1646, 0.9645], ["Ge", 0.7362, 0.002, 0.6276], ["Ge", 0.224, 0.4705, 0.7463], ["Ge", 0.5036, 0.4029, 0.7321], ["O", 0.012, 0.0088, 0.6033], ["O", 0.0138, 0.5024, 0.6063], ["O", 0.5935, 0.1286, 0.9121], ["Sc", 0.5412, 0.6671, 0.7713], ["Ge", 0.9934, 0.2409, 0.9412], ["O", 0.5406, 0.3148, 0.7622], ["Ge", 0.144, 0.145, 0.838], ["O", 0.7009, 0.8653, 0.7724], ["O", 0.4973, 0.7206, 0.8491], ["O", 0.807, 0.5313, 0.7891], ["O", 0.602, 0.4813, 0.7008], ["O", 0.3548, 0.1869, 0.9661]]}, "definitions": "The barrier for holes is the channel's valence edge less the insulator's, and that for electrons is the insulator's conduction edge less the channel's. By our own rule, the glass's valence edge passes over one filled level for every 20 anions, which in oxides usually puts it 0.2 to 0.7 eV under the highest, and with nitrogen can put it further. Its conduction edge passes over up to as many empty levels that are spread over fewer than ten atoms.", "run_times": ["r²SCAN and HSE06 on the channel's crystal (8 atoms): 8 s on 16 vCPUs (Intel Xeon).", "melt, quench and vibrations of the glass with PET-MAD, 6 runs (116 atoms): 2,376 to 3,223 s each on 4 vCPUs (AMD EPYC).", "r²SCAN relaxation of the glass in the DFT code, 6 runs (116 atoms): 226 to 711 s each on 16 vCPUs (AMD EPYC, Intel Xeon).", "levels of the glass in the DFT code, once with HSE06 and twice with dielectric-dependent PBE0, 6 runs (116 atoms): 438 to 780 s each on 16 vCPUs (AMD EPYC).", "melt and quench of the insulator on the channel with PET-MAD, 10 runs (296 atoms): 1,007 to 4,465 s each on 16 vCPUs (AMD EPYC, Intel Xeon).", "r²SCAN relaxation of the stack in the DFT code, 10 runs (392 atoms): 260 to 508 s each on 16 vCPUs (AMD EPYC, Intel Xeon)."]}